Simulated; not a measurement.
{"formula": "BaNiSn", "space_group": "P2_1/c", "property": "Mössbauer parameters", "of": {"nucleus": "119Sn"}, "method": {"name": "r²SCAN", "program": "dft", "known_error": "In our tests its isomer shifts missed 27 measured ones by 0.12 mm/s on average, and its splittings were typically a quarter off, and too large for tin(II)."}, "notes": ["The parameters are for atoms at rest. Velocities are for the γ ray of 23.87 keV. The splitting has the sign of eQVzz, for the excited level's tabulated quadrupole moment Q of −132 mb (Stone, IAEA, INDC(NDS)-0833, 2021).", "The isomer shift is against CaSnO₃ or SnO₂, from the density at the nucleus by a straight line that is fitted to the measured shifts of 27 sites. How well it ranks similar crystals hasn't been tested.", "Spin–orbit coupling is left out, which can move the gradients at and beside Sn. In our tests it moved some heavy elements' by next to nothing, and Bi's in Bi₂Se₃ by over half.", "Where the asymmetry is near 1, the signs and Vzz's axis say little."], "structure": {"cell": {"a": 6.829, "b": 6.891, "c": 8.317, "beta": 122.3}, "sites": [["Ba", "4e", 0.1986, 0.1477, 0.4063], ["Ni", "4e", 0.3974, 0.599, 0.3444], ["Sn", "4e", 0.2952, 0.6484, 0.5923]], "relaxed_in": "r²SCAN", "starting_structure": "a calculated one from the Alexandria database"}, "values": {"sites": {"Sn": {"isomer_shift_mm_per_s": 1.9, "quadrupole_splitting_mm_per_s": -1.52, "Vzz_1e21_V_per_m2": 16.1, "asymmetry": 0.95, "Vzz_axis": "at 71° to its shortest bond (to Ni)"}}}, "ground_state": {"method": "r²SCAN", "program": "dft", "energy_above_hull_meV_per_atom": 65, "magnetic_order": "none"}, "notes_on_the_results": {"notes": ["By Löwdin's projections, Sn's valence shell holds 1.43 s and 3.04 p electrons, of which the p orbital along the axis of Vzz holds 0.91 electrons, and the two across it 1.07 each on average. These counts move charge from anions to cations, so they compare only between sites with like neighbours, and to about 0.03 electron. In our tests an imbalance of under 0.2 electron followed the gradient poorly. In a few test crystals an s electron was worth about +3.6 mm/s of shift, and a p electron −0.4."]}, "run_times": {"this_property": ["r²SCAN single point with electric field gradients, 2 runs (12 atoms): 21 s (288 k-points) and 35 s (560 k-points) on 16 vCPUs (AMD EPYC).", "r²SCAN single point (12 atoms, 288 k-points): 32 s on 16 vCPUs (AMD EPYC).", "Together these used 23 vCPU-minutes."]}}